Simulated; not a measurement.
{"material": "amorphous Ge₃₆As₃₀Se₃₄", "family": "selector and phase-change alloys", "design": {"base": "Se", "second": "Ge", "second_percent": 36, "third": "As", "third_percent": 30, "fourth": null, "fourth_percent": 0}, "nominal_atomic_percent": {"As": 30.0, "Ge": 36.0, "Se": 34.0}, "method": "One cell of this glass, which learned potentials quenched from the melt and DFT then relaxed. One cell's values scatter about the glass's. The melts were cooled under a load, which was chosen to bring six trial glasses near their measured densities. So fast a quench leaves more disorder than a real glass has, and the composition may really crystallise or unmix. VASP then calculated the cells in r²SCAN+rVV10 at one k-point, without spin. A cell counts as relaxed if no force is over 0.15 eV/Å. A learned potential proposes how the ions follow a strain or a field, and directions in which it slides are pinned. That can leave one cell's modulus a fifth too high. The moduli are Voigt's averages, an upper bound. Neighbours are counted within 0.4 Å of the sum of their covalent radii but not across four-membered rings, and their means are over the atoms. The mean bond length averages each kind of bond's median. The formation energy is from the elements' crystals and molecules, whose runs had their own cutoff and k-meshes, with no correction. The electrons' responses are plain r²SCAN's. The spectrum is of independent electrons on a finer mesh, with the empty bands raised by HSE06's shift. Tauc's line is fitted where α is 100,000 to 400,000 per cm. The index is at 1550 nm, from that spectrum alone. The index leaves out the defects' absorption, below the Tauc gap or under 0.25 eV in r²SCAN. A nearly gapless cell's index can be a fifth from the others'.", "check_against_measurements": {"summary": "Against measurements on chalcogenide films and glasses, this method's mean error, and its root-mean-square error in a change, were: density 3% low and 4% (32 cases, and 1 with no value); Young's modulus 14% low and 20% (32 cases); index 7% high and 11% (18 cases); dielectric constant κ 4% high and 24% (8 cases, and 2 with no value); Tauc gap 22% low and 29% (27 cases). Over amorphous materials of all sorts, they were 1% high and 2% for 50 bond lengths, and 1% high and 13% for 53 coordination numbers. Between like materials the Tauc gap did no better than predicting no change. There were too few cases to judge dielectric constant κ. No formation energy or thermal conductivity was compared.", "properties": {"density": {"bar": "met", "least_change_taken_as_resolved": "10%"}, "Young's modulus": {"bar": "missed, with an error in a change of 20%, against a bar of 13% and 44% for predicting no change", "least_change_taken_as_resolved": "22%"}, "refractive index": {"bar": "missed, with an error in a change of 11%, against a bar of 3.5% and 22% for predicting no change", "least_change_taken_as_resolved": "13%"}, "mean bond length": {"bar": "missed, with an error in a change of 2.7% among films, against a bar of 2% and 22% for predicting no change", "least_change_taken_as_resolved": "4%"}, "mean coordination number": {"bar": "missed, with an error in a change of 13% (15% among films), against a bar of 10% and 69% for predicting no change", "least_change_taken_as_resolved": "17%"}}, "failed": {"Tauc gap, between like materials": "an error in a change of 29%, against a bar of 9% and 24% for predicting no change"}}, "atoms_in_the_cell": {"As": 30, "Ge": 36, "Se": 34}, "density_g_per_cm3": 4.817, "youngs_modulus_gpa": 35.02, "mean_coordination": 3.0, "mean_bond_length_angstrom": 2.459, "formation_energy_ev_per_atom": -0.041, "static_dielectric_constant": 19.676, "refractive_index": 3.768, "tauc_gap_ev": 0.933, "bulk_modulus_gpa": 24.414, "shear_modulus_gpa": 13.886, "electronic_dielectric_constant": 12.284, "hse06_gap_between_levels_at_gamma_ev": 0.792, "failures": [], "structure_from_the_learned_potential": {"cubic_cell_side_angstrom": 13.783, "positions_angstrom": {"As": [[7.26, 6.794, 10.891], [12.794, 2.339, 8.814], [5.366, 0.322, 7.631], [7.272, 4.539, 6.264], [2.026, 5.559, 7.76], [6.588, 13.608, 2.057], [3.223, 2.474, 12.166], [4.729, 13.508, 3.735], [9.3, 0.84, 8.126], [2.285, 7.91, 5.461], [6.758, 1.068, 10.912], [13.662, 3.475, 12.65], [1.74, 5.124, 10.151], [11.72, 6.172, 9.966], [5.703, 2.597, 12.647], [2.094, 4.613, 12.92], [5.586, 6.389, 6.046], [9.68, 5.0, 9.119], [0.411, 10.925, 6.352], [9.692, 11.144, 4.786], [6.671, 7.47, 13.166], [10.592, 6.462, 12.166], [3.514, 7.844, 1.922], [2.982, 13.675, 0.42], [3.971, 5.014, 4.736], [8.748, 4.903, 11.464], [0.999, 7.761, 7.584], [7.088, 1.841, 8.597], [5.956, 12.59, 11.729], [3.147, 3.099, 9.78]], "Ge": [[0.166, 7.46, 4.2], [10.457, 2.676, 9.318], [13.277, 4.271, 10.306], [10.114, 7.122, 5.409], [1.988, 11.391, 8.295], [7.733, 9.737, 13.771], [0.512, 13.249, 5.681], [3.383, 11.324, 1.046], [4.349, 6.192, 8.209], [6.983, 1.957, 3.256], [9.336, 8.597, 7.589], [0.836, 10.766, 12.333], [7.29, 10.769, 5.348], [1.327, 6.686, 2.028], [9.047, 0.473, 11.556], [13.43, 3.592, 2.839], [11.682, 13.142, 13.349], [10.401, 8.99, 3.742], [12.172, 9.839, 0.94], [4.863, 5.985, 2.7], [12.349, 5.365, 13.662], [2.522, 10.378, 5.244], [0.04, 13.323, 1.617], [5.367, 0.322, 13.707], [10.501, 1.364, 3.71], [6.312, 13.068, 5.576], [4.082, 11.169, 3.408], [4.066, 7.788, 13.103], [0.182, 13.16, 8.947], [5.672, 3.277, 4.919], [7.539, 5.435, 0.637], [2.19, 12.861, 12.027], [12.591, 2.554, 6.346], [2.318, 9.116, 9.146], [9.232, 8.238, 10.374], [8.649, 5.235, 4.308]], "Se": [[12.034, 0.262, 5.818], [1.555, 0.766, 7.359], [0.617, 3.394, 5.008], [6.012, 9.767, 3.577], [4.682, 10.259, 13.157], [4.272, 2.067, 6.411], [9.143, 13.135, 13.569], [3.948, 12.758, 10.425], [8.82, 3.278, 2.536], [11.772, 5.219, 2.242], [4.015, 11.194, 6.934], [10.621, 2.229, 11.686], [4.509, 8.226, 9.454], [9.93, 8.603, 1.393], [1.792, 4.264, 1.813], [12.406, 1.732, 1.865], [7.207, 6.739, 2.839], [12.233, 10.943, 12.11], [1.225, 8.676, 11.223], [10.606, 10.568, 6.905], [9.674, 12.9, 9.719], [0.065, 7.24, 0.064], [1.498, 13.583, 3.578], [11.605, 12.169, 1.959], [8.075, 0.842, 5.121], [8.833, 10.214, 11.593], [12.814, 9.494, 3.618], [10.582, 3.294, 5.361], [5.109, 4.523, 9.762], [5.351, 4.28, 1.111], [1.221, 10.303, 0.904], [12.35, 6.309, 5.657], [0.661, 0.566, 11.077], [7.084, 9.363, 7.257]]}}, "structure_relaxed_by_dft": {"cubic_cell_side_angstrom": 13.754, "positions_angstrom": {"As": [[7.303, 7.055, 10.955], [12.728, 2.319, 8.742], [5.314, 0.29, 7.614], [7.298, 4.511, 6.235], [2.109, 5.495, 7.727], [6.604, 13.461, 2.053], [3.245, 2.303, 12.119], [4.706, 13.412, 3.738], [9.252, 0.842, 8.139], [2.337, 7.859, 5.382], [6.72, 0.945, 10.89], [13.583, 3.387, 12.575], [1.813, 5.174, 10.127], [11.801, 6.154, 9.814], [5.722, 2.415, 12.654], [2.122, 4.429, 12.961], [5.651, 6.415, 6.044], [9.663, 5.097, 9.044], [0.421, 10.868, 6.284], [9.625, 11.113, 4.734], [6.655, 7.58, 13.274], [10.728, 6.558, 12.027], [3.562, 7.851, 1.924], [2.928, 13.608, 0.421], [3.979, 5.033, 4.742], [8.764, 5.113, 11.42], [1.044, 7.679, 7.505], [7.016, 1.844, 8.617], [5.88, 12.376, 11.69], [3.224, 3.147, 9.779]], "Ge": [[0.19, 7.389, 4.112], [10.397, 2.737, 9.267], [13.34, 4.234, 10.207], [10.13, 7.019, 5.418], [1.944, 11.402, 8.271], [7.658, 9.783, 0.377], [0.53, 13.195, 5.638], [3.3, 11.251, 1.048], [4.417, 6.221, 8.234], [6.931, 1.907, 3.231], [9.551, 8.574, 7.652], [0.766, 10.779, 12.272], [7.276, 10.669, 5.437], [1.401, 6.636, 1.972], [9.017, 0.551, 11.608], [13.401, 3.563, 2.76], [11.676, 13.176, 13.398], [10.333, 8.911, 3.775], [12.092, 9.794, 0.919], [4.889, 5.984, 2.708], [12.414, 5.382, 13.543], [2.547, 10.316, 5.236], [13.735, 13.326, 1.558], [5.343, 0.143, 13.699], [10.371, 1.298, 3.671], [6.282, 12.975, 5.595], [4.062, 11.081, 3.4], [4.091, 7.68, 13.107], [0.122, 13.154, 8.929], [5.668, 3.251, 4.919], [7.574, 5.495, 0.632], [2.141, 12.826, 11.994], [12.583, 2.511, 6.27], [2.29, 9.102, 9.073], [9.201, 8.589, 10.552], [8.683, 5.179, 4.263]], "Se": [[12.016, 0.211, 5.815], [1.543, 0.759, 7.34], [0.657, 3.288, 4.917], [5.964, 9.657, 3.67], [4.365, 10.26, 12.917], [4.235, 2.04, 6.368], [9.143, 13.374, 13.728], [3.895, 12.831, 10.383], [8.783, 3.222, 2.472], [11.811, 5.265, 2.142], [4.028, 11.143, 6.944], [10.538, 2.366, 11.649], [4.469, 8.265, 9.508], [9.808, 8.528, 1.422], [1.885, 4.142, 1.785], [12.314, 1.754, 1.764], [7.225, 6.734, 2.873], [12.144, 11.054, 12.073], [0.794, 8.82, 10.922], [10.571, 10.709, 6.873], [9.631, 12.908, 9.777], [0.285, 7.144, 13.67], [1.49, 13.537, 3.521], [11.575, 12.071, 2.007], [8.017, 0.86, 5.167], [8.794, 10.375, 12.018], [12.749, 9.409, 3.571], [10.545, 3.222, 5.319], [5.171, 4.623, 9.897], [5.315, 4.395, 0.981], [1.13, 10.232, 0.887], [12.374, 6.199, 5.557], [0.628, 0.615, 11.046], [7.209, 9.201, 7.325]]}}, "run_times": ["melt and quench on a learned NEP in LAMMPS, and an anneal on PET-MAD-S 1.6, 6 runs (100 atoms): 741 to 915 s each on 4 vCPUs (AMD EPYC, Intel Xeon).", "r²SCAN+rVV10 relaxation in VASP, 6 runs (100 atoms): 233 to 1,637 s each on 16 vCPUs (AMD EPYC, Intel Xeon).", "r²SCAN response to a field in VASP, 4 runs (100 atoms): 1,227 to 3,155 s each on 16 vCPUs (AMD EPYC).", "r²SCAN+rVV10 force constants in VASP, 4 runs (100 atoms): 338 to 787 s each on 16 vCPUs (AMD EPYC, Intel Xeon).", "r²SCAN+rVV10 elastic constants in VASP, 6 runs (100 atoms): 703 to 1,088 s each on 16 vCPUs (AMD EPYC, Intel Xeon).", "HSE06 levels in VASP, 4 runs (100 atoms): 101 to 153 s each on 16 vCPUs (AMD EPYC, Intel Xeon).", "r²SCAN optical spectrum in VASP, 4 runs (100 atoms): 198 to 385 s each on 16 vCPUs (AMD EPYC)."]}